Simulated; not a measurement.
{"material": "anatase TiO₂ with 1 Si for Ti in 8 formula units, as a (001) film at −2% biaxial strain", "wanted": "its permittivity, soft modes and gap, as a capacitor's dielectric", "series": ["anatase TiO₂ with 1 M for Ti in 8 formula units, as a (001) film at −2% biaxial strain: M changes", "anatase TiO₂ with 1 Si for Ti in 8 formula units, as a (hkl) film at −2% biaxial strain: the film's plane changes", "anatase TiO₂ with 1 Si for Ti in 8 formula units, as a (001) film under biaxial strain: the strain changes"], "method": "Plane-wave PAW DFT in VASP 6.6.1 (a patched build, r10), at 0 K and without spin, in a neutral periodic cell, Ti₇SiO₁₆. It has a cutoff of 600 eV, mostly the GW potentials, a correction for Pulay stress, and 8 k-points, moved a quarter of a step off Γ. The learned potential PET-MAD searched for distortions from 33 shaken starts, and PBEsol relaxed its lowest 3 minima and went on from the lowest. Each functional relaxed the atoms and the lattice itself, and went on downhill wherever a vibration at Γ was unstable, alone or with a strain, whose stiffness was taken from the learned potential. So only distortions with this cell's period were tried. The film is a bulk cell with no surfaces, which can stretch and shear out of its plane. Its strain is counted from the stress-free cell's lattice in the same functional, with the shear that its dopants' order gives it, and is positive in tension. Force constants are by central differences: along all 69 directions in PBEsol, and along the soft and polar ones (15 in r²SCAN+rVV10 and 18 in the LDA) in the others, with PBEsol's between the rest. Optical permittivities and Born charges are by perturbation theory, which VASP doesn't have for meta-GGAs. So each permittivity that is labelled r²SCAN+rVV10 has that functional's structure and forces, but PBEsol's optical part and Born charges on that structure. For fields of 1 MV/cm, the atoms are relaxed at fixed strain under the field's forces on their zero-field Born charges, with the symmetry that the field leaves. Gaps are on a finer mesh through Γ. A hybrid's is for the r²SCAN+rVV10 structure, as PBEsol's gap there plus the hybrid's change from it on a coarse mesh. The dielectric-dependent hybrid is PBE0 with its share of exact exchange set to 1 over PBEsol's mean optical permittivity there.", "definitions": "Permittivities are relative and at fixed strain, for one domain with classical ions at 0 K, and have no part from moving walls, hopping defects or carriers. a, b and c are the conventional axes of the ideal anatase structure, as this cell deforms them. Where it shears them, values along a, b and c are along the three perpendicular directions that lie nearest to them. A mean is a third of the trace. A numerical range is for every force constant being 0.1 eV/Å² stiffer or softer, and a permittivity is given as over a value where a direction that carries a dipole is too flat to resolve. The permittivity between two fields is the change in electric displacement over the change in field, each applied to the relaxed cell. An axis's soft mode is the lowest transverse vibration that gives at least a tenth of the ions' permittivity along it, or else the one that gives most. Where several give about a tenth, a slight change in the forces can change which that is. Even with no strain, a film's plane can split equal vibrations, and so their share. A negative frequency is an imaginary one. A polar distortion is one that allows a polarisation which the ions on their ideal sites wouldn't, and may be only a dopant's off-centring. Shifts are from the nearest ideal sites, less the anions' mean shift. Their polarisation has no part from the electrons, and includes that of the atoms that move around a dopant or vacancy, which isn't ferroelectricity. Space groups hold within 0.012 Å, and coordinations are Hoppe's effective ones. A cell's framework is the bonds of the cations on Ti's sites, up to 1.3 times each one's mean length. The cell counts as its phase while it keeps most of the ideal framework's bonds, gains few others, and keeps roughly its shape, so it may be tilted, distorted, or rebuilt around a dopant.", "known_errors": ["Against measurements, where the first method is judged by marks that were set beforehand. In these checks alone, a cell with any polar distortion counts as having a 1/ε of 0, since none of the measured crystals is ferroelectric.", "1/ε of rutile, anatase, SnO₂ and GeO₂ at room temperature, in r²SCAN+rVV10, PBEsol and the LDA: 7 values are off by a mean 27%, 31% and 21%, or with signs −23%, −31% and −19% (mark 20%). That misses.", "1/ε of rutile, titanates and BaZrO₃ under 50 K, in r²SCAN+rVV10, PBEsol and the LDA: 6 values are off by a mean 32%, 49% and 31%, or with signs −27%, −49% and −2.7% (mark 20%). That misses.", "1/ε between undoped oxides or their axes, in r²SCAN+rVV10, PBEsol and the LDA: 20 changes are off by 23%, 24% and 26% of their mean size (mark 50%); the sign is right in 20, 20 and 20 of 20 (mark 80%). That passes. Scored again afterwards, with each polar cell's own permittivity: 20 changes are off by 24%, 26% and 26% of their mean size; the sign is right in 20, 19 and 20 of 20.", "1/ε with doping or alloying, in rutile, perovskites and MgO, where Al in rutile has only a sign, in r²SCAN+rVV10, PBEsol and the LDA: 7 changes are off by 132%, 122% and 136% of their mean size (mark 50%); the sign is right in 8, 5 and 7 of 10 (mark 80%). That misses. Scored again afterwards, with each polar cell's own permittivity: 7 changes are off by 62%, 72% and 63% of their mean size; the sign is right in 8, 6 and 7 of 10.", "Anatase's soft mode under strain, with no measurement on strained rutile, in r²SCAN+rVV10, PBEsol and the LDA: 3 changes are off by 113%, 121% and 62% of their mean size (mark 50%); the sign is right in 3, 3 and 3 of 3 (mark 100%). That misses.", "SrTiO₃'s permittivity between ±1 MV/cm at room temperature, from a fit that is probably extrapolated, and which of two directions in rutile a field lowers more, in r²SCAN+rVV10, PBEsol and the LDA: 1 value is off by 39%, 54% and 17%, or with signs 39%, 54% and 17% (mark 30%); the sign is right in 1, 1 and 1 of 1 (mark 100%). That misses.", "Undoped oxides' soft modes at room temperature, in r²SCAN+rVV10, PBEsol and the LDA: 11 values are off by a mean 17%, 27% and 15%, or with signs −14%, −27% and −9% (mark 15%). That misses.", "Lattice constants from rutile to RuO₂, IrO₂ and SnO₂, in r²SCAN+rVV10, PBEsol and the LDA: 6 changes are off by 10%, 17% and 16% of their mean size (mark 20%); the sign is right in 6, 6 and 6 of 6 (mark 100%). That passes.", "Undoped oxides' lattice constants at room temperature, in r²SCAN+rVV10, PBEsol and the LDA: 12 values are off by a mean 0.2%, 0.3% and 1.2%, or with signs −0.2%, −0.3% and −1.2% (mark 0.5%). That passes.", "Undoped oxides' optical permittivity, which for the first method is PBEsol's on its structure, in r²SCAN+rVV10, PBEsol and the LDA: 7 values are off by a mean 15%, 16% and 15%, or with signs 15%, 16% and 15% (mark 10%). That misses.", "Undoped oxides' gaps, mostly optical ones, in HSE06, the dielectric-dependent hybrid, r²SCAN+rVV10, PBEsol and the LDA: 18 values are off by a mean 8%, 6%, 29%, 42% and 40%, or with signs −2.6%, 3.0%, −29%, −42% and −40% (mark 10%); 11 changes are off by 38%, 20%, 38%, 48% and 43% of their mean size (mark 50%); the sign is right in 10, 11, 10, 9 and 10 of 11 (mark 80%). That passes.", "A ferroelectric cell's permittivity is that of one frozen domain. So a dopant or strain that makes it more polar can lower it here, and yet raise it at room temperature, by bringing the Curie point nearer. No such permittivity has a check against measurements.", "A finer k-mesh moved a soft mode's force constant by up to 0.1 eV/Å² in rutile, anatase and SrTiO₃, which is about 3% of a permittivity of 100, and 30% of one of 1,000. Equivalent axes can differ by as much. Four cases were repeated whole on finer meshes, which moved their gaps by under 1%.", "In the first 63 repeats in Quantum ESPRESSO, with other potentials, PBEsol's 1/ε differed by a median 3%. Soft crystals differed more: KTaO₃'s permittivity was about 330 here and 2,500 there, and BaO's 109 and 75.", "A doped cell is one arrangement, and not an average over them. So the arrangement, and the cell's shape, can decide the sign of a change, and of a trend with the share.", "The learned potential slightly favours polar forms. Of the first 135 cells that were searched again from another seed, two ended lower, by 1 and 4 meV per formula unit. "], "doubts": ["Some of these results are doubtful; see the notes after them."], "static_permittivity_normal_to_the_film": {"r²SCAN+rVV10": 25.6, "PBEsol": 25.8, "LDA": 23.7}, "static_permittivity_along_a_b_c": {"r²SCAN+rVV10": [31.8, 31.8, 25.6], "PBEsol": [32.9, 32.9, 25.8], "LDA": [28.8, 28.8, 23.7]}, "mean_static_permittivity": {"r²SCAN+rVV10": 29.7, "PBEsol": 30.5, "LDA": 27.1}, "principal_static_permittivities": {"r²SCAN+rVV10": [25.6, 31.8, 31.8], "PBEsol": [25.8, 32.9, 32.9], "LDA": [23.3, 28.3, 29.6]}, "optical_permittivity_along_a_b_c": {"PBEsol on the r²SCAN+rVV10 structure": [6.35, 6.35, 5.93], "PBEsol": [6.33, 6.33, 5.92], "LDA": [6.32, 6.32, 5.94]}, "normal to the film": {"static_permittivity's_numerical_range": {"r²SCAN+rVV10": [24.4, 25.7], "PBEsol": [25.5, 27.1], "LDA": [23.5, 24.1]}, "permittivity_between_fields_of_±1_MV_per_cm": {"r²SCAN+rVV10": 26.3, "PBEsol": 25.8, "LDA": 23.7}, "polarisation_gained_in_each_field_uC_per_cm2": {"r²SCAN+rVV10": [2.24, 2.24], "PBEsol": [2.19, 2.19], "LDA": [2.01, 2.01]}, "energy_stored_in_each_field_J_per_cm3": {"r²SCAN+rVV10": [0.95, 0.95], "PBEsol": [1.1, 1.1], "LDA": [1.0, 1.0]}}, "soft_mode_along_a_b_c_per_cm": {"r²SCAN+rVV10": [281, 281, 361], "PBEsol": [268, 268, 233], "LDA": [503, 503, 373]}, "its_share_of_the_ions'_permittivity": {"r²SCAN+rVV10": [0.23, 0.23, 0.67], "PBEsol": [0.23, 0.23, 0.11], "LDA": [0.11, 0.11, 0.64]}, "the_cell's_lowest_and_highest_optical_vibration_per_cm": {"PBEsol": [42, 861]}, "gap_eV": {"r²SCAN+rVV10": 2.32, "PBEsol": 1.96, "LDA": 2.05, "HSE06": 3.48, "dielectric-dependent hybrid": 3.39}, "dielectric-dependent_hybrid's_share_of_exact_exchange": 0.161, "space_group": {"r²SCAN+rVV10": "P-42m", "PBEsol": "P-42m", "LDA": "P2, barely polar"}, "a_b_c_A": {"r²SCAN+rVV10": [3.657, 3.657, 9.725], "PBEsol": [3.654, 3.654, 9.764], "LDA": [3.627, 3.627, 9.68]}, "angles_deg": {"r²SCAN+rVV10": [90.0, 90.0, 90.0], "PBEsol": [90.0, 90.0, 90.0], "LDA": [90.9, 89.1, 90.0]}, "volume_per_formula_unit_A3": {"r²SCAN+rVV10": 32.51, "PBEsol": 32.59, "LDA": 31.82}, "mean_polar_shift_of_Ti_along_a_b_c_A": {"r²SCAN+rVV10": [0.0, 0.0, 0.0], "PBEsol": [0.0, 0.0, 0.0], "LDA": [-0.001, -0.001, 0.0]}, "polarisation_of_the_ions'_shifts_by_formal_charges_uC_per_cm2": {"r²SCAN+rVV10": 0.0, "PBEsol": 0.0, "LDA": 0.4}, "saddles_that_it_left": {"LDA": ["P-42m, with a vibration that is unstable only if the strain follows, for a gain of 0.53 meV per formula unit"]}, "as_a_film": {"normal_along_a_b_c": [0.0, 0.0, 1.0], "mean_stress_in_the_plane_GPa": {"r²SCAN+rVV10": -6.6, "PBEsol": -6.2, "LDA": -5.9}, "energy_over_the_stress-free_cell_meV_per_formula_unit": {"r²SCAN+rVV10": 27.0, "PBEsol": 25.4, "LDA": 25.9}}, "what_explains_them_in_r²SCAN+rVV10": {"by_element": {"Ti": {"mean_bond_A": 1.925, "shortest_bond_A": 1.891, "coordination": 5.8, "largest_shift_A": 0.08, "mean_PBEsol_born_charge_along_a_b_c_e": [6.26, 6.26, 5.4]}, "Si": {"mean_bond_A": 1.788, "shortest_bond_A": 1.783, "coordination": 6.0, "largest_shift_A": 0.0, "mean_PBEsol_born_charge_along_a_b_c_e": [4.84, 4.84, 4.49]}, "O": {"largest_shift_A": 0.22, "mean_PBEsol_born_charge_along_a_b_c_e": [-3.04, -3.04, -2.65]}}, "framework's_bonds": {"ideal": 48, "lost": 0, "new": 0}, "valence_edge": {"over_the_mean_potential_at_the_oxygen_cores_eV": 122.79, "elements'_shares": {"O": 0.95, "Ti": 0.05}}, "conduction_edge": {"over_the_mean_potential_at_the_oxygen_cores_eV": 125.11, "elements'_shares": {"Ti": 0.98}}}, "changes": {"from": "anatase TiO₂ with 1 Si for Ti in 8 formula units, as a (001) film at 0% biaxial strain", "1000 over the static permittivity normal to the film": {"r²SCAN+rVV10": -2.8, "PBEsol": -0.9, "LDA": 0.1, "methods_agree_on_the_sign": "too close to tell"}, "1000 over the mean static permittivity": {"r²SCAN+rVV10": 6.4, "PBEsol": 7.0, "LDA": 7.6, "methods_agree_on_the_sign": "yes"}, "the permittivity between fields of ±1 MV/cm normal to the film": {"r²SCAN+rVV10": 2.4, "PBEsol": 0.6, "LDA": -0.1, "methods_agree_on_the_sign": "too close to tell"}, "the gap, in eV": {"r²SCAN+rVV10": 0.14, "PBEsol": 0.15, "LDA": 0.28, "HSE06": 0.14, "dielectric-dependent hybrid": 0.16, "methods_agree_on_the_sign": "yes"}}, "r²SCAN+rVV10_structure": {"cell_A": [[3.657, 3.657, 0.0], [3.657, -3.657, 0.0], [0.0, 0.0, -9.725]], "fractional_positions": {"Ti": "0.0000 0.5000 0.5000; 0.2522 0.2478 0.2583; 0.0000 0.0000 0.0000; 0.2522 0.7522 0.7417; 0.7478 0.2478 0.7417; 0.7478 0.7522 0.2583; 0.5000 0.5000 0.0000", "Si": "0.5000 0.0000 0.5000", "O": "0.0000 0.5000 0.3014; 0.0000 0.5000 0.6986; 0.0000 0.0000 0.7921; 0.5000 0.0000 0.3150; 0.2518 0.2482 0.0497; 0.2603 0.2397 0.4662; 0.5000 0.0000 0.6850; 0.0000 0.0000 0.2079; 0.2603 0.7603 0.5338; 0.2518 0.7518 0.9503; 0.5000 0.5000 0.7921; 0.7397 0.2397 0.5338; 0.7482 0.7518 0.0497; 0.7397 0.7603 0.4662; 0.7482 0.2482 0.9503; 0.5000 0.5000 0.2079"}}, "notes_on_the_results": {"doubts": ["In r²SCAN+rVV10 a vibration is so flat that the space group, and the directions of any tilts or polarisation, aren't settled."]}, "run_times": ["a search with the learned potential PET-MAD, 2 runs (24 atoms): 51 to 114 s each on 16 vCPUs (AMD EPYC, Intel Xeon).", "PBEsol relaxation in VASP, 6 runs (24 atoms): 97 to 368 s each on 16 vCPUs (AMD EPYC, Intel Xeon).", "PBEsol forces on displaced atoms in VASP, 2 runs (24 atoms): 650 to 880 s each on 16 vCPUs (Intel Xeon).", "r²SCAN+rVV10 relaxation in VASP, 2 runs (24 atoms): 554 to 724 s each on 16 vCPUs (AMD EPYC).", "PBEsol permittivity and Born charges by perturbation theory in VASP, 3 runs (24 atoms): 511 to 1,566 s each on 16 vCPUs (AMD EPYC, Intel Xeon).", "r²SCAN+rVV10 forces on displaced atoms in VASP, 3 runs (24 atoms): 644 to 926 s each on 16 vCPUs (AMD EPYC, Intel Xeon).", "r²SCAN+rVV10 relaxation under constant forces in VASP, 2 runs (24 atoms): 726 to 1,239 s each on 16 vCPUs (AMD EPYC, Intel Xeon).", "r²SCAN+rVV10 levels on a fine mesh in VASP (24 atoms): 704 s on 16 vCPUs (AMD EPYC).", "PBEsol relaxation under constant forces in VASP (24 atoms): 213 s on 16 vCPUs (AMD EPYC).", "PBEsol levels on a fine mesh in VASP, 3 runs (24 atoms): 189 to 321 s each on 16 vCPUs (AMD EPYC, Intel Xeon).", "LDA relaxation in VASP, 3 runs (24 atoms): 163 to 370 s each on 16 vCPUs (AMD EPYC, Intel Xeon).", "LDA forces on displaced atoms in VASP, 9 runs (24 atoms): 68 to 579 s each on 16 vCPUs (AMD EPYC, Intel Xeon).", "LDA permittivity and Born charges by perturbation theory in VASP (24 atoms): 407 s on 16 vCPUs (AMD EPYC).", "LDA relaxation under constant forces in VASP (24 atoms): 270 s on 16 vCPUs (AMD EPYC).", "LDA levels on a fine mesh in VASP (24 atoms): 276 s on 16 vCPUs (AMD EPYC).", "HSE06 single point in VASP, 2 runs (24 atoms): 437 to 524 s each on 32 vCPUs (AMD EPYC, Intel Xeon).", "dielectric-dependent hybrid single point in VASP (24 atoms): 367 s on 32 vCPUs (Intel Xeon)."]}